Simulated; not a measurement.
{"material": "amorphous SiO₂/largely crystalline HfO₂ with an oxide layer of 50% Ga and 50% Lu", "family": "dipole layers between amorphous silica and largely crystalline hafnia", "design": {"dopant": "Ga", "codopant": "Lu", "share": 50}, "added_cations_1e14_per_cm2": {"Ga": 3.63, "Lu": 3.63}, "method": "Learned potentials made this structure. NEP89 quenched the two films, and PET-MAD relaxed them, and then, with every mass set to 25 u, melted the middle of the stack at 5000 K, held it at 3200 K for 4.5 ps, cooled it to 1400 K in 9 ps and then to 100 K, and relaxed it. r²SCAN at 500 eV (PAW, Γ point, dipole correction) then relaxed it for up to 12 steps, towards 0.12 eV/Å. Atoms tagged 0 stayed where the potentials put them, and those tagged 2 moved as one body. The undoped stacks' and crystalline oxides' values were calculated beforehand in the DFT code, with the same PAW files. A threshold shift is the vacuum step of a blank, which is the same stack with a layer of HfO₂, less this stack's.", "check_against_measurements": "This method missed its check: for six elements, differences between mean shifts were 0.32 V off, where 0.25 was allowed and predicting no change gives 0.44. That supports a large change's direction, and not its size. The other quantities are unchecked. No measured shift was compared for Ga. No measured shift was compared for Lu.", "limits": "There is no silicon channel, gate metal or fixed charge, and the layer was put at the interface by hand. The potentials have no explicit long-range electrostatics. PET-MAD's energies favour large dipoles more than r²SCAN's do, so it probably exaggerates differences between layers. The slab's free faces can set its gap. The melt's height is fixed by an assumed volume for each oxide, which the added thickness mostly repeats.", "note": "This is one small glass. Its step scatters from glass to glass by 0.6 to 1.2 V, depending on the layer, so only the mean of many is a prediction. A state's shares are as the DFT code divides it among the atoms, and another division would give other shares.", "zero_of_the_shifts": "The blank only adds HfO₂ to HfO₂, which should shift nothing, yet its vacuum step lies 0.26 ± 0.05 V from that of the stack with no layer, for an unknown cause. So the zero of these shifts is unsure by about that much, and those from the blank were mostly more negative than the measured ones.", "threshold_shift_of_all_cells_V": {"mean": 0.022, "standard_error": 0.071, "cells": 127, "mean_from_the_stack_with_no_layer": 0.288}, "r2SCAN": {"vacuum_step_hafnia_less_silica_eV": -1.53, "slab_gap_eV": 3.721, "highest_filled_state_shares": {"Si": 0.02, "O": 0.92, "Hf": 0.0, "Ga": 0.0, "Lu": 0.05}, "lowest_empty_state_shares": {"Si": 0.07, "O": 0.55, "Hf": 0.03, "Ga": 0.28, "Lu": 0.07}, "threshold_shift_V": 0.057, "largest_force_left_eV_per_angstrom": 0.229, "dopants": {"Ga": {"effective_coordination_number": 4.05, "oxygen_bond_angstrom": 1.872, "share_of_its_oxygens_on_Si": 0.47, "share_of_its_oxygens_on_Hf": 0.47}, "Lu": {"effective_coordination_number": 4.31, "oxygen_bond_angstrom": 2.167, "share_of_its_oxygens_on_Si": 0.63, "share_of_its_oxygens_on_Hf": 0.37}}, "Si_O_Si_bridges": 40, "oxygens_on_one_Si": 16, "O_O_bonds": 0}, "structure_from_the_learned_potentials": {"cell_angstrom": [10.5, 10.5, 29.0], "elements": "Si Si O O O O O Si O O Si O O O Si O O O Si O O Si Si O O O O Si O O O O Si O Si O Si O Si O O O O O Si O Si Si Si O O Si Si O O O O O O Si O O O O O Si O Si Si O Si O O O O Hf O Hf Hf Hf O O O O O O Hf Hf Hf O O O Hf Hf Hf O O O O O Hf O O O O Hf Hf O O Hf O Hf O O O Hf Hf O O O Hf Hf O O Hf O Hf Hf O Hf O Hf O O O O O O O O O O O O O O Ga O Ga Ga O O Ga O O Lu O O Lu Lu O O O Lu", "tags": "00011101010000001100100100011011000111101101111110000000010110110001011022212212211211211212211211212222111122221212121212111122212211111111222211111111111111111111", "positions_angstrom": [[7.484, 8.54, 6.277], [7.099, 0.85, 6.266], [1.597, 6.34, 5.935], [5.34, 2.346, 13.069], [4.715, 4.824, 12.165], [7.583, 0.879, 12.037], [4.735, 9.194, 8.944], [8.212, 8.866, 14.276], [6.748, 2.186, 5.399], [10.12, 0.657, 11.284], [2.865, 2.581, 6.402], [6.34, 3.605, 7.51], [8.898, 7.745, 6.324], [1.711, 3.65, 5.965], [1.023, 4.974, 6.576], [5.766, 0.5, 7.165], [4.99, 6.866, 10.775], [0.315, 8.028, 11.508], [5.43, 6.338, 6.041], [4.28, 2.982, 5.762], [7.474, 6.155, 12.648], [6.027, 9.98, 8.416], [9.657, 0.68, 8.096], [9.85, 5.12, 10.138], [5.428, 6.012, 7.656], [2.886, 7.628, 7.892], [1.308, 4.886, 8.178], [4.81, 5.239, 10.58], [1.714, 6.283, 10.269], [9.919, 5.189, 6.384], [6.578, 0.323, 9.689], [2.64, 7.223, 12.536], [6.574, 5.019, 8.292], [10.076, 2.051, 8.89], [5.82, 3.424, 5.969], [1.846, 2.102, 10.103], [6.435, 10.465, 11.271], [4.978, 0.088, 11.933], [5.639, 7.631, 15.079], [6.456, 7.503, 5.611], [4.275, 2.101, 10.587], [0.14, 3.082, 11.54], [7.07, 8.876, 7.825], [8.871, 7.313, 17.863], [9.542, 4.347, 11.559], [6.23, 4.811, 9.853], [1.824, 7.608, 11.218], [4.242, 1.604, 12.194], [9.092, 0.671, 12.609], [3.097, 2.569, 8.001], [2.08, 8.963, 5.806], [1.762, 10.338, 6.636], [2.645, 7.499, 6.287], [8.332, 1.097, 7.286], [2.472, 10.2, 8.08], [7.482, 9.965, 5.465], [10.321, 6.966, 8.335], [2.543, 8.747, 10.289], [4.007, 6.961, 5.598], [0.561, 5.808, 9.282], [9.149, 7.614, 14.689], [2.395, 1.121, 5.881], [9.455, 9.933, 9.043], [3.612, 4.429, 9.805], [0.201, 0.15, 6.965], [9.241, 6.435, 7.214], [7.943, 5.784, 7.905], [0.29, 1.936, 10.376], [3.154, 8.936, 8.813], [8.971, 9.536, 12.946], [3.222, 2.825, 9.597], [5.884, 4.93, 5.313], [5.56, 4.261, 21.671], [5.562, 7.762, 21.664], [8.088, 0.768, 21.865], [9.723, 7.85, 19.766], [8.085, 7.766, 21.862], [4.304, 0.761, 23.248], [9.641, 0.723, 19.952], [9.553, 4.264, 23.26], [2.834, 7.758, 21.855], [2.469, 0.888, 17.7], [8.504, 2.432, 20.01], [0.313, 0.774, 21.667], [2.033, 6.633, 16.631], [2.744, 1.725, 12.834], [4.305, 4.259, 23.253], [9.602, 0.792, 16.006], [0.044, 7.27, 16.547], [5.594, 2.513, 23.628], [10.294, 4.025, 18.034], [0.309, 4.262, 21.677], [9.554, 7.764, 23.249], [9.016, 3.996, 16.406], [9.706, 4.023, 19.906], [3.154, 2.507, 23.683], [0.782, 9.709, 19.946], [0.862, 2.549, 19.903], [0.345, 9.516, 23.611], [5.632, 0.887, 17.488], [1.722, 9.512, 22.144], [0.311, 7.76, 21.666], [2.838, 0.764, 21.857], [3.155, 9.509, 23.669], [2.725, 5.925, 19.94], [1.402, 2.598, 17.859], [6.177, 2.776, 17.337], [4.608, 6.067, 17.976], [8.404, 6.019, 23.682], [9.557, 0.765, 23.251], [5.564, 0.772, 21.669], [1.718, 2.512, 22.157], [9.335, 5.96, 20.16], [5.593, 9.512, 23.615], [5.22, 3.342, 18.977], [6.97, 6.014, 22.153], [1.434, 9.778, 18.058], [8.085, 4.265, 21.874], [0.429, 2.476, 15.886], [3.155, 6.014, 23.679], [6.9, 6.634, 18.038], [6.972, 9.516, 22.152], [2.723, 3.911, 17.625], [0.779, 7.655, 18.487], [4.935, 9.596, 17.585], [7.546, 4.557, 17.621], [4.302, 7.759, 23.243], [1.717, 6.009, 22.156], [8.406, 9.515, 23.68], [4.639, 5.001, 19.734], [0.344, 6.016, 23.627], [6.97, 2.515, 22.159], [10.09, 5.544, 15.648], [6.642, 8.36, 13.904], [6.236, 8.474, 18.421], [6.434, 5.926, 19.959], [2.56, 4.54, 14.213], [8.189, 2.107, 16.552], [8.598, 9.54, 19.98], [3.198, 8.769, 18.33], [8.406, 2.514, 23.687], [5.593, 6.013, 23.62], [0.346, 2.511, 23.63], [2.834, 4.26, 21.871], [10.227, 0.796, 18.009], [8.123, 3.672, 11.703], [2.706, 6.915, 18.369], [4.666, 6.505, 14.429], [3.437, 5.777, 13.201], [8.911, 5.862, 14.0], [9.742, 1.419, 13.865], [10.159, 5.086, 12.869], [6.323, 7.34, 11.955], [4.842, 8.838, 15.78], [8.186, 10.012, 15.377], [6.589, 3.954, 13.108], [5.238, 3.628, 15.929], [0.32, 9.37, 16.353], [9.225, 8.91, 10.715], [1.255, 2.949, 13.68], [6.627, 6.853, 16.064], [7.016, 8.892, 11.24], [8.0, 4.359, 14.675], [3.652, 5.012, 16.135]]}, "structure_after_r2SCAN": {"cell_angstrom": [10.5, 10.5, 29.0], "elements": "Si Si O O O O O Si O O Si O O O Si O O O Si O O Si Si O O O O Si O O O O Si O Si O Si O Si O O O O O Si O Si Si Si O O Si Si O O O O O O Si O O O O O Si O Si Si O Si O O O O Hf O Hf Hf Hf O O O O O O Hf Hf Hf O O O Hf Hf Hf O O O O O Hf O O O O Hf Hf O O Hf O Hf O O O Hf Hf O O O Hf Hf O O Hf O Hf Hf O Hf O Hf O O O O O O O O O O O O O O Ga O Ga Ga O O Ga O O Lu O O Lu Lu O O O Lu", "tags": "00011101010000001100100100011011000111101101111110000000010110110001011022212212211211211212211211212222111122221212121212111122212211111111222211111111111111111111", "positions_angstrom": [[7.484, 8.54, 6.277], [7.099, 0.85, 6.266], [1.597, 6.34, 5.935], [5.467, 2.391, 13.068], [4.773, 4.85, 12.147], [7.685, 0.963, 11.891], [4.735, 9.194, 8.944], [8.294, 9.002, 14.154], [6.748, 2.186, 5.399], [10.278, 0.69, 11.215], [2.865, 2.581, 6.402], [6.34, 3.605, 7.51], [8.898, 7.745, 6.324], [1.711, 3.65, 5.965], [1.023, 4.974, 6.576], [5.766, 0.5, 7.165], [5.027, 6.888, 10.769], [0.323, 8.038, 11.538], [5.43, 6.338, 6.041], [4.28, 2.982, 5.762], [7.707, 6.347, 12.443], [6.027, 9.98, 8.416], [9.657, 0.68, 8.096], [9.817, 5.168, 10.113], [5.428, 6.012, 7.656], [2.886, 7.628, 7.892], [1.308, 4.886, 8.178], [4.864, 5.262, 10.566], [1.71, 6.298, 10.278], [9.919, 5.189, 6.384], [6.567, 0.399, 9.627], [2.682, 7.305, 12.52], [6.574, 5.019, 8.292], [10.076, 2.051, 8.89], [5.82, 3.424, 5.969], [1.918, 2.14, 10.098], [6.495, 10.555, 11.206], [5.056, 0.172, 11.917], [5.795, 7.713, 15.009], [6.456, 7.503, 5.611], [4.367, 2.178, 10.568], [0.157, 3.138, 11.444], [7.07, 8.876, 7.825], [8.99, 7.678, 17.433], [9.55, 4.376, 11.531], [6.276, 4.823, 9.856], [1.825, 7.637, 11.214], [4.348, 1.692, 12.179], [9.191, 0.731, 12.445], [3.097, 2.569, 8.001], [2.08, 8.963, 5.806], [1.762, 10.338, 6.636], [2.645, 7.499, 6.287], [8.332, 1.097, 7.286], [2.472, 10.2, 8.08], [7.482, 9.965, 5.465], [10.321, 6.966, 8.335], [2.532, 8.767, 10.28], [4.007, 6.961, 5.598], [0.566, 5.812, 9.282], [9.291, 7.793, 14.526], [2.395, 1.121, 5.881], [9.437, 9.948, 9.064], [3.653, 4.475, 9.784], [0.201, 0.15, 6.965], [9.241, 6.435, 7.214], [7.943, 5.784, 7.905], [0.363, 1.966, 10.327], [3.154, 8.936, 8.813], [9.025, 9.619, 12.8], [3.283, 2.864, 9.584], [5.884, 4.93, 5.313], [5.03, 4.604, 21.344], [5.033, 8.105, 21.337], [7.558, 1.111, 21.538], [9.642, 8.278, 19.3], [7.555, 8.109, 21.535], [3.774, 1.104, 22.921], [9.527, 1.118, 19.484], [9.024, 4.607, 22.933], [2.304, 8.101, 21.528], [2.573, 1.235, 17.578], [8.329, 2.717, 19.443], [-0.217, 1.117, 21.34], [2.172, 6.82, 16.411], [2.855, 1.876, 12.802], [3.775, 4.602, 22.927], [9.72, 0.97, 15.736], [0.2, 7.54, 16.257], [5.064, 2.856, 23.301], [10.503, 4.467, 17.868], [-0.22, 4.605, 21.35], [9.024, 8.108, 22.922], [9.304, 4.188, 16.195], [9.277, 4.474, 19.416], [2.624, 2.85, 23.356], [0.701, 10.03, 19.674], [0.716, 2.788, 19.676], [-0.184, 9.859, 23.284], [5.858, 1.033, 17.354], [1.192, 9.855, 21.817], [-0.218, 8.103, 21.34], [2.308, 1.108, 21.531], [2.625, 9.852, 23.342], [2.71, 6.231, 19.636], [1.489, 2.908, 17.785], [6.45, 2.905, 17.294], [4.712, 6.293, 17.658], [7.874, 6.363, 23.355], [9.027, 1.108, 22.925], [5.035, 1.115, 21.342], [1.188, 2.855, 21.83], [8.826, 6.427, 19.616], [5.064, 9.856, 23.289], [5.512, 3.464, 18.922], [6.44, 6.357, 21.826], [1.542, 10.105, 17.839], [7.556, 4.608, 21.547], [0.515, 2.825, 15.711], [2.626, 6.357, 23.353], [7.048, 6.786, 17.975], [6.443, 9.859, 21.825], [3.008, 4.118, 17.753], [0.854, 7.993, 18.214], [5.119, 9.756, 17.436], [7.915, 4.724, 17.656], [3.773, 8.102, 22.916], [1.188, 6.352, 21.829], [7.877, 9.858, 23.353], [4.445, 5.103, 19.306], [-0.186, 6.359, 23.301], [6.44, 2.858, 21.832], [10.304, 5.756, 15.427], [6.753, 8.441, 13.805], [6.384, 8.631, 18.304], [6.169, 6.152, 19.726], [2.69, 4.656, 14.168], [8.363, 2.323, 16.349], [8.55, 9.924, 19.45], [3.303, 9.075, 18.097], [7.876, 2.857, 23.36], [5.064, 6.356, 23.293], [-0.184, 2.854, 23.304], [2.304, 4.604, 21.544], [10.417, 1.128, 17.682], [8.138, 3.738, 11.814], [2.768, 7.241, 18.125], [4.856, 6.572, 14.31], [3.54, 5.89, 13.136], [9.072, 6.046, 13.839], [9.84, 1.516, 13.698], [10.285, 5.104, 12.79], [6.376, 7.417, 11.894], [4.999, 8.939, 15.664], [8.286, 10.165, 15.24], [6.592, 4.072, 13.24], [5.515, 3.819, 15.868], [0.51, 9.681, 16.083], [9.192, 8.738, 10.618], [1.34, 3.149, 13.55], [6.798, 6.954, 15.976], [7.014, 8.97, 11.153], [8.12, 4.636, 14.629], [3.813, 5.131, 16.034]]}, "run_times": ["melt and quench of 2 cells with the learned potential PET-MAD, 64 runs (164 atoms): 2,019 to 6,539 s each on 4 vCPUs (AMD EPYC, Intel Xeon).", "r²SCAN relaxation, 128 runs (164 atoms): 152 to 1,283 s each on 16 vCPUs (AMD EPYC, Intel Xeon).", "HSE06 single point, 3 runs (164 atoms): 629 to 732 s each on 16 vCPUs (AMD EPYC)."]}